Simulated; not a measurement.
{"material": "Ag(001) on SnO₂(101) (rutile structure)", "family": "metal films on oxides and halides", "design": {"metal": "Ag(001)", "substrate": "SnO2(101)"}, "interface": "Ag(001) on SnO₂(101) (rutile structure)", "metal_structure": "fcc", "model": "A clean film on a clean face, at 0 K. It is strained to a common cell with at least six of its atoms to a layer, and never to a smaller one or a multiple of that, even where the two lattices match, so it usually meets the face at many different sites. The work of adhesion is the work to part them, or twice the metal's surface energy if that is less. The contact angle follows from it by the Young–Dupré equation.", "method": "r²SCAN+rVV10 with PAW at 450 eV, in the DFT code. The learned potential PET-MAD searched for the face's reconstruction and the film's placing, and DFT relaxed the lowest that it found, with the ceramic's lower half held and the film's outer layers rigid. There is no dipole correction. Each material's crystal and surface energy, and an insulator's band edges, were calculated once beforehand, and aren't among this design's timed runs.", "check_against_measurements": {"summary": "The work of adhesion was compared with published wetting, mostly read at second hand (Harding 1970, Ogino 1973, Li 1992, Gladkikh 2015, and others). Nearly all is of liquid drops, whose works were divided by 0.78, the median ratio of the liquids' measured tensions to the calculated surface energies. On 46 pairs, changes were 0.73 J/m² off, against 0.84 for predicting none, but changes of substrate alone were no better than predicting none, and Fe, Co and Ni on silica came out about 1 J/m² too low. So the least change is supported only for a change of metal. A single contact angle, fitted to all pairs, does better, at 0.60. Pairs that reacted in the laboratory were left out, though some are allowed here, such as Ti on MgO. The angle was not scored, and the height and the barrier are unchecked. Three pairs that were found later, on Y₂O₃ and BaTiO₃, were missed by 0.4 to 0.6 J/m², and leave those figures nearly as they are. Only 16 of the listed crystals were compared, so the rest are unchecked, as are films of Sb, Bi and compounds.", "properties": {"work of adhesion": {"bar": "missed, with an error in a change of 0.73 J/m² where at most 0.45 was allowed, and 73% of signs right where 80% were needed", "least_change_taken_as_resolved": "0.8 J/m²"}}, "failed": {"a work of adhesion's change between two substrates": "an error in a change of 0.68 J/m², against a bar of 0.45 and 0.60 for predicting no change"}}, "warnings": ["A barrier below about 1 eV may be no barrier at all, since r²SCAN's Fermi level stops near its own conduction edge, which lies up to 0.8 eV below HSE06's."], "caution": "Some of these results are doubtful; see the notes after them.", "work_of_adhesion_J_per_m2": 1.37, "work_to_part_J_per_m2": 1.37, "work_to_part_before_sides_relax_J_per_m2": 1.66, "work_to_part_by_PET_MAD_J_per_m2": 0.93, "contact_angle_degrees": 87, "metal_surface_energy_J_per_m2": 1.29, "ceramic_surface_energy_mean_of_both_faces_J_per_m2": 1.94, "first_layer_above_highest_ceramic_atom_angstrom": 1.98, "first_layer_to_nearest_ceramic_atom": {"Ag–O": {"least_angstrom": 2.22, "mean_angstrom": 2.48}, "Ag–Sn": {"least_angstrom": 2.98, "mean_angstrom": 3.3}}, "in_the_top_angstrom_of_a_cell_of_the_bare_face": "2 O and 2 Sn", "area_angstrom2": 81.5, "film_principal_strains": [-0.0071, -0.0119], "angle_as_laid_between_film_shortest_in_plane_bond_and_face_shortest_repeat_degrees": 0.0, "k_mesh": [5, 2, 1], "electron_barrier_with_HSE06_edges_eV": -0.07, "ceramic_HSE06_gap_on_its_mesh_eV": 2.92, "barrier_range_over_the_middle_atoms_eV": 0.25, "barrier_definition": "The bulk's HSE06 conduction edge, lined up on the electrostatic potential at the slab's middle atoms, less the slab's r²SCAN+rVV10 Fermi level. The range is the span of those atoms' line-ups. That span is between single sites of a thin, relaxed slab, and isn't the mean's error. In 173 test designs the innermost atoms alone moved the mean by at most about 0.25 eV.", "bulk_HSE06_and_r2SCAN_edges_seconds_on_16_CPUs": 33, "structure_relaxed_by_PET_MAD": {"cell_angstrom": [[-5.723, 0.0, 0.0], [0.0, -14.238, 0.0], [0.0, 0.0, 28.984]], "elements": ["O", "O", "O", "O", "O", "O", "Sn", "Sn", "Sn", "Sn", "Sn", "Sn", "O", "O", "O", "O", "O", "O", "O", "O", "O", "O", "O", "O", "Sn", "Sn", "Sn", "Sn", "Sn", "Sn", "O", "O", "O", "O", "O", "O", "O", "O", "O", "O", "O", "O", "Sn", "Sn", "Sn", "Sn", "Sn", "Sn", "O", "O", "O", "O", "O", "O", "O", "O", "O", "O", "O", "O", "Sn", "Sn", "Sn", "Sn", "Sn", "Sn", "O", "O", "O", "O", "O", "O", "Ag", "Ag", "Ag", "Ag", "Ag", "Ag", "Ag", "Ag", "Ag", "Ag", "Ag", "Ag", "Ag", "Ag", "Ag", "Ag", "Ag", "Ag", "Ag", "Ag", "Ag", "Ag", "Ag", "Ag", "Ag", "Ag", "Ag", "Ag", "Ag", "Ag", "Ag", "Ag", "Ag", "Ag", "Ag", "Ag", "Ag", "Ag", "Ag", "Ag"], "positions_angstrom": [[-4.739, -6.24, 5.5], [-4.739, -1.494, 5.5], [-4.739, -10.986, 5.5], [-1.878, -5.627, 5.5], [-1.878, -0.881, 5.5], [-1.878, -10.373, 5.5], [-0.64, -6.936, 6.372], [-0.64, -2.191, 6.372], [-0.64, -11.682, 6.372], [-3.501, -9.676, 6.372], [-3.501, -4.93, 6.372], [-3.501, -0.184, 6.372], [-2.35, -8.028, 7.063], [-2.35, -3.282, 7.063], [-2.35, -12.774, 7.063], [-5.211, -8.584, 7.063], [-5.211, -3.838, 7.063], [-5.211, -13.33, 7.063], [-0.832, -6.2, 8.25], [-0.832, -1.454, 8.25], [-0.832, -10.946, 8.25], [-3.694, -5.666, 8.251], [-3.694, -0.92, 8.251], [-3.694, -10.412, 8.251], [-2.504, -7.165, 8.975], [-2.504, -2.419, 8.975], [-2.504, -11.911, 8.975], [-5.366, -9.447, 8.975], [-5.366, -4.701, 8.975], [-5.366, -14.193, 8.975], [-1.295, -8.57, 9.797], [-1.295, -3.824, 9.797], [-1.295, -13.316, 9.797], [-4.156, -8.041, 9.797], [-4.156, -3.295, 9.797], [-4.156, -12.787, 9.797], [-5.426, -5.614, 10.868], [-5.474, -0.897, 10.848], [-5.486, -10.367, 10.856], [-2.565, -6.249, 10.868], [-2.626, -1.496, 10.855], [-2.613, -10.966, 10.848], [-4.248, -7.118, 11.638], [-4.321, -2.359, 11.646], [-4.296, -11.812, 11.621], [-1.459, -9.504, 11.647], [-1.386, -4.745, 11.639], [-1.435, -0.052, 11.622], [-0.227, -8.031, 12.379], [-0.24, -3.259, 12.535], [-0.224, -12.803, 12.389], [-3.101, -8.604, 12.534], [-3.088, -3.831, 12.378], [-3.084, -13.297, 12.389], [-4.422, -6.233, 13.528], [-4.364, -1.5, 13.574], [-4.433, -10.964, 13.558], [-1.56, -5.627, 13.531], [-1.571, -0.898, 13.557], [-1.504, -10.363, 13.576], [-0.432, -7.209, 14.192], [-0.385, -2.419, 14.462], [-0.415, -11.979, 14.212], [-3.247, -9.441, 14.458], [-3.294, -4.651, 14.191], [-3.276, -14.122, 14.21], [-2.058, -7.84, 15.145], [-2.071, -3.415, 15.244], [-2.042, -12.757, 15.119], [-4.927, -8.443, 15.245], [-4.92, -4.025, 15.146], [-4.903, -13.348, 15.118], [-2.296, -10.305, 17.096], [-2.014, -7.395, 17.322], [-1.989, -4.581, 17.262], [-2.261, -1.716, 17.126], [-1.998, -13.143, 17.32], [-5.122, -10.136, 17.13], [-4.861, -7.27, 17.261], [-4.865, -4.456, 17.322], [-5.158, -1.548, 17.096], [-4.859, -12.944, 17.318], [-3.51, -11.618, 19.345], [-3.524, -8.795, 19.314], [-3.454, -5.926, 19.327], [-3.517, -3.064, 19.333], [-3.518, -0.262, 19.288], [-0.654, -11.59, 19.291], [-0.66, -8.788, 19.332], [-0.593, -5.925, 19.327], [-0.658, -3.056, 19.316], [-0.65, -0.234, 19.344], [-2.069, -10.198, 21.446], [-2.069, -7.35, 21.446], [-2.069, -4.503, 21.446], [-2.069, -1.655, 21.446], [-2.069, -13.045, 21.446], [-4.93, -10.198, 21.446], [-4.93, -7.35, 21.446], [-4.93, -4.503, 21.446], [-4.93, -1.655, 21.446], [-4.93, -13.045, 21.446], [-3.5, -11.622, 23.484], [-3.5, -8.774, 23.484], [-3.5, -5.926, 23.484], [-3.5, -3.079, 23.484], [-3.5, -0.231, 23.484], [-0.638, -11.622, 23.484], [-0.638, -8.774, 23.484], [-0.638, -5.926, 23.484], [-0.638, -3.079, 23.484], [-0.638, -0.231, 23.484]]}, "structure_relaxed_by_DFT": {"cell_angstrom": [[-5.723, 0.0, 0.0], [0.0, -14.238, 0.0], [0.0, 0.0, 28.984]], "elements": ["O", "O", "O", "O", "O", "O", "Sn", "Sn", "Sn", "Sn", "Sn", "Sn", "O", "O", "O", "O", "O", "O", "O", "O", "O", "O", "O", "O", "Sn", "Sn", "Sn", "Sn", "Sn", "Sn", "O", "O", "O", "O", "O", "O", "O", "O", "O", "O", "O", "O", "Sn", "Sn", "Sn", "Sn", "Sn", "Sn", "O", "O", "O", "O", "O", "O", "O", "O", "O", "O", "O", "O", "Sn", "Sn", "Sn", "Sn", "Sn", "Sn", "O", "O", "O", "O", "O", "O", "Ag", "Ag", "Ag", "Ag", "Ag", "Ag", "Ag", "Ag", "Ag", "Ag", "Ag", "Ag", "Ag", "Ag", "Ag", "Ag", "Ag", "Ag", "Ag", "Ag", "Ag", "Ag", "Ag", "Ag", "Ag", "Ag", "Ag", "Ag", "Ag", "Ag", "Ag", "Ag", "Ag", "Ag", "Ag", "Ag", "Ag", "Ag", "Ag", "Ag"], "positions_angstrom": [[-4.739, -6.24, 5.5], [-4.739, -1.494, 5.5], [-4.739, -10.986, 5.5], [-1.878, -5.627, 5.5], [-1.878, -0.881, 5.5], [-1.878, -10.373, 5.5], [-0.64, -6.936, 6.372], [-0.64, -2.191, 6.372], [-0.64, -11.682, 6.372], [-3.501, -9.676, 6.372], [-3.501, -4.93, 6.372], [-3.501, -0.184, 6.372], [-2.35, -8.028, 7.063], [-2.35, -3.282, 7.063], [-2.35, -12.774, 7.063], [-5.211, -8.584, 7.063], [-5.211, -3.838, 7.063], [-5.211, -13.33, 7.063], [-0.832, -6.2, 8.25], [-0.832, -1.454, 8.25], [-0.832, -10.946, 8.25], [-3.694, -5.666, 8.251], [-3.694, -0.92, 8.251], [-3.694, -10.412, 8.251], [-2.504, -7.165, 8.975], [-2.504, -2.419, 8.975], [-2.504, -11.911, 8.975], [-5.366, -9.447, 8.975], [-5.366, -4.701, 8.975], [-5.366, -14.193, 8.975], [-1.295, -8.57, 9.797], [-1.295, -3.824, 9.797], [-1.295, -13.316, 9.797], [-4.156, -8.041, 9.797], [-4.156, -3.295, 9.797], [-4.156, -12.787, 9.797], [-5.43, -5.627, 10.853], [-5.471, -0.906, 10.833], [-5.48, -10.377, 10.838], [-2.568, -6.237, 10.853], [-2.62, -1.487, 10.837], [-2.61, -10.959, 10.833], [-4.242, -7.116, 11.647], [-4.306, -2.354, 11.652], [-4.287, -11.815, 11.629], [-1.444, -9.511, 11.653], [-1.38, -4.749, 11.648], [-1.426, -0.05, 11.629], [-0.223, -8.033, 12.385], [-0.23, -3.265, 12.513], [-0.222, -12.801, 12.387], [-3.092, -8.6, 12.512], [-3.083, -3.831, 12.384], [-3.084, -13.302, 12.388], [-4.414, -6.23, 13.527], [-4.367, -1.49, 13.557], [-4.426, -10.96, 13.534], [-1.553, -5.634, 13.528], [-1.564, -0.906, 13.534], [-1.505, -10.375, 13.557], [-0.419, -7.208, 14.207], [-0.379, -2.41, 14.438], [-0.401, -11.969, 14.217], [-3.241, -9.454, 14.436], [-3.281, -4.655, 14.206], [-3.262, -14.134, 14.218], [-2.043, -7.887, 15.137], [-2.058, -3.383, 15.222], [-2.032, -12.759, 15.093], [-4.917, -8.479, 15.223], [-4.905, -3.98, 15.138], [-4.893, -13.344, 15.094], [-2.165, -10.239, 17.105], [-2.053, -7.327, 17.288], [-2.033, -4.538, 17.235], [-2.146, -1.652, 17.077], [-2.071, -13.081, 17.3], [-5.007, -10.203, 17.078], [-4.898, -7.316, 17.233], [-4.912, -4.529, 17.291], [-5.025, -1.618, 17.104], [-4.933, -13.012, 17.299], [-3.523, -11.605, 19.265], [-3.515, -8.793, 19.265], [-3.488, -5.92, 19.28], [-3.509, -3.05, 19.242], [-3.516, -0.265, 19.245], [-0.653, -11.59, 19.246], [-0.648, -8.804, 19.242], [-0.627, -5.935, 19.278], [-0.653, -3.062, 19.266], [-0.662, -0.25, 19.265], [-2.078, -10.198, 21.344], [-2.078, -7.35, 21.344], [-2.078, -4.503, 21.344], [-2.078, -1.655, 21.344], [-2.078, -13.045, 21.344], [-4.939, -10.198, 21.344], [-4.939, -7.35, 21.344], [-4.939, -4.503, 21.344], [-4.939, -1.655, 21.344], [-4.939, -13.045, 21.344], [-3.508, -11.622, 23.382], [-3.508, -8.774, 23.382], [-3.508, -5.926, 23.382], [-3.508, -3.079, 23.382], [-3.508, -0.231, 23.382], [-0.647, -11.622, 23.382], [-0.647, -8.774, 23.382], [-0.647, -5.926, 23.382], [-0.647, -3.079, 23.382], [-0.647, -0.231, 23.382]]}, "notes_on_the_results": {"known_limit": "The size of a negative barrier is unsure. Such a value says only that this method finds no barrier, with r²SCAN+rVV10's Fermi level above even HSE06's bulk conduction edge. Electrons can then enter the ceramic and bend its bands over 1 to 3 nm, so the value depends on the depth at which it's read, which here is the middle of a thin slab. On TiO₂ and titanates, and less so on NaTaO₃ and WO₃, a negative value may come more from the line-up than from bending, as it depends on which atoms place the edge. Which atoms place the edge correctly wasn't established."}, "run_times": ["search of a film's placings with PET-MAD (112 atoms): 47 s on 16 vCPUs (Intel Xeon).", "r²SCAN+rVV10 relaxation of a slab, 5 runs (40 to 112 atoms): 29 to 294 s each on 16 vCPUs (AMD EPYC).", "r²SCAN+rVV10 levels of a slab (112 atoms): 247 s on 16 vCPUs (Intel Xeon)."]}